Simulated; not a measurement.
{"formula": "EuSn3", "space_group": "Pm-3m", "property": "Mössbauer parameters", "of": {"nucleus": "119Sn"}, "method": {"name": "r²SCAN", "program": "dft", "known_error": "In our tests its isomer shifts missed 27 measured ones by 0.12 mm/s on average, and its splittings were typically a quarter off, and too large for tin(II)."}, "notes": ["The parameters are for atoms at rest. Velocities are for the γ ray of 23.87 keV. The splitting has the sign of eQVzz, for the excited level's tabulated quadrupole moment Q of −132 mb (Stone, IAEA, INDC(NDS)-0833, 2021).", "The hyperfine field rests on the calculated magnetic order, leaves out its orbital and dipolar parts, and isn't given as a value. At Sb in Pd₂MnSb it was 15% too large (Phys. Rev. C 13, OSTI 7362589).", "The isomer shift is against CaSnO₃ or SnO₂, from the density at the nucleus by a straight line that is fitted to the measured shifts of 27 sites. How well it ranks similar crystals hasn't been tested.", "Spin–orbit coupling is left out, which can move the gradients at and beside Eu and Sn. In our tests it moved some heavy elements' by next to nothing, and Bi's in Bi₂Se₃ by over half.", "The gradients are those of the magnetic state, whose order, uneven filling of the orbitals or slight distortion can give a site a gradient or an asymmetry that the structure's symmetry forbids.", "A range runs over a site's atoms, which the magnetic state makes differ.", "The remaining notes are on the crystal's structure and ground state.", "r²SCAN puts Eu's filled 4f levels too high, which narrows the gap of a compound of divalent Eu or closes it, and its volume can be 5% too small.", "r²SCAN can choose the wrong magnetic order in a metal."], "caution": "The crystal's structure or ground state is in some doubt; see the notes after the results.", "structure": {"cell": {"a": 4.756}, "sites": [["Eu", "1a", 0, 0, 0], ["Sn", "3c", 0, 0.5, 0.5]], "relaxed_in": "r²SCAN", "starting_structure": "a calculated one from the Materials Project"}, "values": {"sites": {"Sn": {"isomer_shift_mm_per_s": 2.52, "quadrupole_splitting_mm_per_s": -1.24, "Vzz_1e21_V_per_m2": 14.9, "asymmetry": {"from": 0.0, "to": 0.06}, "Vzz_axis": "along ⟨100⟩", "contact_hyperfine_field_T": null}}}, "ground_state": {"method": "r²SCAN", "program": "dft", "energy_above_hull_meV_per_atom": 0, "magnetic_order": "antiferromagnetic"}, "notes_on_the_results": {"notes": ["At Sn the calculation gives a contact hyperfine field of size 0.0 to 21.5 T.", "By Löwdin's projections, Sn's valence shell holds 1.48 s and 2.43 p electrons, of which the p orbital along the axis of Vzz holds 0.70 electrons, and the two across it 0.86 each on average. These counts move charge from anions to cations, so they compare only between sites with like neighbours, and to about 0.03 electron. In our tests an imbalance of under 0.2 electron followed the gradient poorly. In a few test crystals an s electron was worth about +3.6 mm/s of shift, and a p electron −0.4.", "The remaining notes are on the crystal's structure and ground state.", "Learned potentials relaxed some other structures of this formula and put them higher, and DFT didn't calculate them, so one may still be lower."]}, "run_times": {"this_property": ["r²SCAN single point with electric field gradients, 2 runs (8 atoms, spin-polarised): 11 s (968 k-points) and 28 s (1,728 k-points) on 16 vCPUs (AMD EPYC).", "r²SCAN single point (8 atoms, 432 k-points, spin-polarised): 27 s on 4 vCPUs (AMD EPYC).", "Together these used 12 vCPU-minutes."]}}